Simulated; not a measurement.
{"film": "Rh", "face": "Rh(211)", "precursor": "Rh(acac)3", "co_reactants": ["NH3"], "abbreviations": {"Hacac": "acetylacetone (enol), C5H8O2", "acac": "acetylacetonate, C5H7O2"}, "about": "A calculated cycle of thermal atomic layer deposition (ALD), in growth on one face of the film itself, so it says nothing of nucleation on another material. Its values are calculated, and use a measurement only where they say so. The precursor and the process may never have been tried, and volatility wasn't calculated. * marks an adsorbed species, (g) a gas and (s) a solid. Formulas show which atoms are joined, and no multiple bonds.", "caveat": "In rev-vdW-DF2's tests of this slab with Cl, CO and an adatom, a finer k-mesh than the energies' moved an energy of adsorption by up to 0.02 eV (1.3%), a wider cell (where the site was the same) by 0.006 eV (0.4%), and more held layers by 0.03 eV (1.7%), where the percentages are of those energies' mean size. The clean slab has no moment in rev-vdW-DF2, but r²SCAN+rVV10 has a magnetic state that is 2 meV an atom lower, which isn't used.", "series": ["Thermal ALD on Rh(211) with NH3, in which the metal's precursor changes", "Thermal ALD on Rh(211) from Rh(acac)3, in which the co-reactant changes", "Thermal ALD from Rh(acac)3 and NH3, in which the film or its face changes"], "conditions": "Rh(acac)3 at 10 Pa for 2 s, then NH3 at 100 Pa for 10 s, each followed by 5 s in vacuum.", "method": {"slab": "The slab was cut from the crystal at rev-vdW-DF2's lattice (a = 3.811 Å), and is 8.4 Å thick, with its lowest 50% of atoms held. It has (111) terraces three atoms wide, between (100) steps.", "dft": "Plane-wave PAW DFT in our DFT code. Each adsorbed fragment and each step was calculated alone on a slab about 11 to 14 Å wide. Learned potentials proposed poses and paths, and rev-vdW-DF2 gave the structures and the adsorbates' harmonic vibrations. r²SCAN+rVV10, optB88-vdW and RPBE are single points on those. optB88-vdW is close kin to rev-vdW-DF2, so their agreement shows little. RPBE has no dispersion, and can leave a molecule unbound on those structures, which acts as a false barrier to its landing, so its kinetics means little for bulky precursors. r²SCAN+rVV10 would make this slab a magnet, so for states with a moment it ran without spin, and rev-vdW-DF2's change with spin was added. ", "network": "The steps were listed by rule: the loss of each ligand, the scissions of small fragments, chosen transfers of H and of ligands, and the ways to volatile products. A step outside that list may be faster. A metal complex or silane that any of our cycles doses is taken only in the pose in which it lands, even where a step makes it on the face. Some have a form that is lower by 0.2 to about 2 eV, so such a step can be far too slow. A larger ligand breaks down only by the one or two routes that a rough search with the learned potential PET-MAD found easiest, and takes H in one order. That choice matters: for one Ru precursor, adding other cycles' carbon fragments cut the growth 7 to 600 times, and the precursor's own deposition thousands of times.", "rates": "Harmonic transition-state theory, on the adsorbates' own modes less a saddle's lowest, with those under 50 cm⁻¹ raised to that, and ideal gases with their full entropy. There's no tunnelling, and equivalent paths count once. Diffusion and a molecule's landing in its adsorbed state are assumed to have no barrier. An atom joins or leaves a solid, with no barrier, as a bare adatom. On a flat face a lone one usually lies well above the solid, so the last ligand may leave more easily at a real step or island. A metal atom can also do so with one of the face's O, as at a kink, and in a further run with one halogen. Either can give etching, which may or may not be real. Where DFT's layers of a compound film's own elements, or of Al or Zn, gather into islands, atoms also pass straight between those and the solids, which can speed etching as well as growth, though a step's values are a lone adatom's. Other atoms first have to leave theirs.", "simulation": "Our own mean-field rate equations, with 15 sites a nm² and nothing fitted to measurements, ran from the clean face for up to 100 cycles. Residues can go on building up for thousands, so even a growth that isn't marked as still changing may later fall, or stop. By-products never return, one with a metal, Si or B but no C or H leaves no faster than its vapour pressure in that functional allows (where it isn't also a reactant, and the calculated solids and 100 Pa of O2 can make it up; RPBE's is often many powers of ten above the others', and can give false etching), and the face keeps its structure. In a cycle, residues stay on top and block the face, and a solid that their chemical potentials favour is only noted. The precursor was also run by itself, on the steps that all its cycles on this face share, and once more with its metal's carbides, nitrides, oxides and phosphides free to grow and one atomic layer of the film within reach. Any carbon of its own can also become graphite, with no barrier, in a third such run, and in no other. In those three its own O, and its N except on a nitride, are crowded as its other fragments are. No other solid has a surface of its own, so the model can miss the growth of an oxide that ends a real window. The cycles ended sooner only where they repeated exactly, or were very slow to integrate. Any others are marked as still changing if their deposit varied by over 5% plus 0.005 atoms a nm² in the last 30, unless they swing. A swing's mean can depend on the time steps. Bare foreign adatoms that are under 1e-20 a site name no solid, unless the face also holds islands of them, or bare carbon chains.", "crowding": "A fragment's binding weakens as in DFT's layers of it, or of one with the same two or more atoms other than H, and steeply beyond the densest, which a small cell can make too sharp for a large ligand. Any other, and NH3, is raised by the layer's spreading pressure times its van der Waals footprint, and if it's volatile by at most its binding. Any attraction in DFT's layers is left out, unless single atoms gather into islands. A gas with a calculated vapour pressure counts as volatile above 1e-4 Pa, a sharp switch that can itself start or stop the growth. Only this cycle's own layers lend their curves, so another cycle on this face may crowd the same fragment differently. A molecule that may lie on top of the layer takes almost no room, so one that evaporates slowly can pile up past a layer. A metal complex's saddle is raised as its reactants are, and any other by the mean of its two sides. There are no hydrogen bonds between unlike species, so NH3 and H2O are hindered too much. In 5678 of our rev-vdW-DF2 calculations of a fragment or a saddle in a layer of another, made after this rule was chosen, the mean rise was 0.52 eV, and 0.80 eV by this rule, whose mean error was 0.50 eV (77% of the rises' mean size). 40% of those layers were of O, CO, Cl or F, and 75% on pure metals. A full layer can jam, since a step's products need their whole size in it, which can give a false lack of growth. Growth can be very sensitive to those sizes: making one residue 7% smaller cut one cycle's a hundredfold, and giving fragments that differ only in H their own sizes, in place of one, moved some onsets by over 200 K, in several functionals alike. The model also assumes that H crowds only H, that bare metal atoms crowd only each other, that a co-reactant's own O, N, halogen, Si, B, Al or Zn species crowd only each other (but for O beside a halide or oxide precursor), and that all the rest crowd each other. In DFT's layers those groups do crowd each other. The assumption stands in for a real layer's defects and for reactions on top of it, so the groups' amounts can add up to more than a real face holds. One further run has a single group. Where a layer was calculated in two cells, and its lone fragment binds more strongly in the wider one than in the narrower, that gain is left out, as is any smaller repulsion."}, "checks_against_measurements": ["This model missed our pass mark against published processes (70% of each outcome right, and temperatures within 50 K, better than guessing their median and 75% in order). So did an earlier version, whose cases guided its changes. It ran at its own doses, on flat faces, and is fitted to no case, but wasn't built blind to any. Growth counted, self-limited or not, at any temperature that the paper tried, unless one foreign solid stayed favoured. The figures are rev-vdW-DF2's. Its new cases are too few for a pass. Of 6 processes that grew the metal, it grew it in 3, but all of those are just old cases with one more dose. In 6 that grew an oxide or a nitride, it grew no metal, but nothing else either. For 7 precursors, its temperatures of decomposition were a mean 219 K from the published ones (42% of the absolute temperature; +162 K with its sign), or 120 K (23%; +40 K) if their carbon can become graphite, against 85 K for guessing their median. Many of the published ones are only upper bounds, and one is disputed. On the old cases, which are no test of the changes, it grew the metal in 19 of the 24 that did (RPBE in 4, and rev-vdW-DF2 in 2 if every adsorbate crowds every other), and wrongly in 3 of the 11 that didn't. It was off by 78 K (16%; +58 K) in 18 lowest reported temperatures of growth, against 47 K for guessing, and by 267 K (50%; +255 K) in 8 of decomposition, or 126 K (24%; +37 K) with graphite, against 86 K. Temperatures outside 50 to 650 °C count as those ends, and without graphite 9 of the 15 precursors didn't decompose below 650 °C. Most of the processes that grew the metal burn the ligands of Ru, Rh or Ir, and none confirms the model's growth from a chloride, or of a silicide or an aluminide.", "Against the tabulated enthalpies of 26 whole reactions of 12 precursors (halides, carbonyls and RuO₄), for each molecule of precursor, the mean absolute error was 1.57 eV (47% of the mean size) in rev-vdW-DF2, 1.59 (47%) in r²SCAN+rVV10, 1.94 (57%) in optB88-vdW and 1.76 (52%) in RPBE. Every one was too far uphill in every method, so the methods' spread doesn't show this error. VASP repeated three of them in all but RPBE, and was a further 0.05 to 0.36 eV uphill (2% to 13% of the error). In rev-vdW-DF2, 93 differences between them of over 0.3 eV (5.1 on average) were 15% off, and 95% had the right sign. So rev-vdW-DF2 missed our pass mark (0.5 eV and 15%). For 3 that burn two precursors' ligands, the mean absolute error was 5.53 eV (8.9% of the mean size) in rev-vdW-DF2, 4.46 (7.1%) in r²SCAN+rVV10, 5.67 (9.1%) in optB88-vdW and 4.88 (7.8%) in RPBE. So rev-vdW-DF2 missed our pass mark (the same).", "Against 15 barriers of small molecules on Ru, Rh, Ir and NiAl, derived from measurements (three are those of functionals that match molecular beams, one of them RPBE), the mean absolute error was 0.41 eV (46% of the mean size) in rev-vdW-DF2, 0.50 (55%) in r²SCAN+rVV10, 0.35 (39%) in optB88-vdW and 0.16 (18%) in RPBE. On average rev-vdW-DF2 put the 7 from the gas 0.56 eV (77%) too low, the 5 splittings on the surface 0.29 eV (31%) too low and the 3 recombinations 0.28 eV (22%) too high. In rev-vdW-DF2, 29 differences between them of over 0.2 eV (0.87 on average) were 58% off, and 86% had the right sign. So rev-vdW-DF2 missed our pass mark (0.2 eV and 25%, with differences under 50% off and 85% right in sign). RPBE met it. Trends between faces are barely tested. No measured case had a halogen, a precursor or a large ligand, or was on Mo or a silicide.", "Against 9 binding energies of H, O and small molecules on Ru, Rh and Ir, derived from measurements, the mean absolute error was 0.33 eV (29% of the mean size) in rev-vdW-DF2, 0.49 (43%) in r²SCAN+rVV10, 0.33 (29%) in optB88-vdW and 0.29 (25%) in RPBE. In rev-vdW-DF2, all of them were too strong. RPBE's error is mostly that of NH₃ and two alkanes, which it binds too weakly or not at all. In rev-vdW-DF2, 7 differences between them of over 0.2 eV (0.61 on average) were 25% off, and 100% had the right sign. So rev-vdW-DF2 missed our pass mark (0.2 eV and 25%, with differences under 50% off and 85% right in sign). Trends between faces are barely tested. No measured case had a halogen, a precursor or a large ligand, or was on Mo or a compound."], "this_network": {"fragments": 69, "steps": {"with a saddle": 106, "with no saddle on their lowest proposed path": 1, "with an estimated top": 1}, "layers": 17}, "how_steps_are_given": "Each functional's list is the reaction energy and the barrier (electronic, in eV), and log10 of the rate constant per second at 200, 300 and 400 °C. All are for the bare face, and count from reactants that lie apart, so crowding changes them. A rate is the constant times each reactant's coverage, and a landing's is for one site at its dose's pressure. The bonds and the prefactor are rev-vdW-DF2's, and the prefactor goes with the electronic barrier at 300 °C. The lists of fastest steps rank only scissions, chosen transfers and desorption, and not additions or most other reverse steps, which may be faster.", "cycle": {"simulation": "rev-vdW-DF2's at 375 °C", "outcome": "self-limited growth", "its last cycle's balance for each Rh atom, to two figures, without traces but with side reactions, which an endless supply of gas can make huge": "Rh(acac)3(g) + 260000 NH3(g) → Rh(s) + 9 HCN(g) + 6 CO(g) + 390000 H2(g) + 130000 N2(g)", "route": "One closed route along that cycle's net flows, for one unit of Rh. Others run beside it, so its net reaction needn't be the balance.", "net": {"reaction": "Rh(acac)3(g) + 9 NH3(g) → Rh(s) + 9 HCN(g) + 6 CO(g) + 39/2 H2(g)", "electronic energy, and free energy at 200, 300 and 400 °C with each gas at 1 bar, in eV": {"rev-vdW-DF2": [28.69, 7.61, 4.23, 0.82], "r²SCAN+rVV10": [32.05, 10.98, 7.6, 4.19], "optB88-vdW": [27.53, 6.45, 3.08, -0.34], "RPBE": [25.46, 4.39, 1.01, -2.4]}, "agreement": "The functionals agree on the sign at 300 °C, where they differ by up to 6.59 eV, or 166% of its mean size.", "by_other_methods": {"about": "Enthalpy at 298 K, partly from measurement. The gases and the solid's free atoms are in each method, in Gaussians, with rev-vdW-DF2's vibrations. The atoms condense by their elements' measured enthalpies of sublimation (CRC Handbook, 2000), and a compound forms from its elements in rev-vdW-DF2. It has no spin–orbit coupling, whose lowering of a heavy atom would put deposition further downhill. No rate or simulation uses it. Against the tabulated enthalpies of 12 reductions of gaseous halides and oxides by H₂, the mean absolute error was 0.46 eV (20% of the mean size) in ωB97M-V, 0.55 (23%) in ωB97M(2) and 0.35 (15%) in CCSD(T). So ωB97M-V missed our pass mark (0.5 eV and 15%). On the 26 reactions by which the slabs' methods were checked, the mean absolute error was 0.72 eV (21% of the mean size) in ωB97M-V, 0.85 (25%) in ωB97M(2) and 0.32 (9.4%) in CCSD(T). On the 3 that burn ligands, the mean absolute error was 1.68 eV (2.7% of the mean size) in ωB97M-V, 1.68 (2.7%) in ωB97M(2) and 0.32 (2.1%) in CCSD(T) (on the 1 that gave a value). No scored case had Rh or Ir.", "enthalpy_at_25_°C_eV": {"ωB97M-V": 22.25, "ωB97M(2)": 21.66}}}, "doses": [{"dose": "Rh(acac)3", "sum": "Rh(acac)3(g) → Rh(s) + 6 CO(g) + 21/2 H2(g) + 9 C*", "steps": [{"step": "Rh(acac)3(g) → Rh(acac)3*", "rev-vdW-DF2": [-2.83, 0.0, 3.6, 3.6, 3.5], "r²SCAN+rVV10": [-3.49, 0.0, 3.6, 3.6, 3.5], "optB88-vdW": [-2.98, 0.0, 3.6, 3.6, 3.5], "RPBE": [0.02, 0.02, -4.7, -4.6, -4.5]}, {"step": "Rh(acac)3* → Rh(CH3C(O)CHC(CH2)O)(acac)2* + H*", "rev-vdW-DF2": [-1.73, 0.41, 9.2, 9.6, 9.9], "r²SCAN+rVV10": [-2.12, 0.23, 11.2, 11.3, 11.3], "optB88-vdW": [-1.65, 0.62, 7.0, 7.8, 8.3], "RPBE": [-0.1, 1.32, -0.4, 1.7, 3.2], "bonds_at_the_saddle": "C–H 1.44 Å", "log10_prefactor": 13.2}, {"step": "Rh(CH3C(O)CHC(CH2)O)(acac)2* → Rh(acac)2* + CH3C(O)CHC(CH2)O*", "rev-vdW-DF2": [-0.88, 0.84, 6.5, 8.0, 9.0], "r²SCAN+rVV10": [-0.84, 1.09, 3.7, 5.7, 7.1], "optB88-vdW": [-0.67, 0.81, 6.7, 8.2, 9.2], "RPBE": [-1.24, 0.36, 11.6, 12.2, 12.6], "bonds_at_the_saddle": "Rh–O 2.71 Å", "log10_prefactor": 15.3}, {"step": "Rh(acac)2* → Rh(acac)* + acac*", "rev-vdW-DF2": [-0.3, 0.53, 7.8, 8.8, 9.5], "r²SCAN+rVV10": [-0.34, 0.5, 8.2, 9.1, 9.8], "optB88-vdW": [-0.27, 0.45, 8.8, 9.6, 10.2], "RPBE": [-0.4, 0.63, 6.8, 8.0, 8.8], "bonds_at_the_saddle": "Rh–O 3.05 Å", "log10_prefactor": 13.5}, {"step": "Rh(acac)* → Rh(CH3C(O)CHC(CH2)O)* + H*", "rev-vdW-DF2": [-0.56, 0.42, 9.5, 10.0, 10.4], "r²SCAN+rVV10": [-0.66, 0.42, 9.6, 10.1, 10.5], "optB88-vdW": [-0.5, 0.51, 8.6, 9.3, 9.8], "RPBE": [-0.29, 0.55, 8.2, 9.0, 9.5], "bonds_at_the_saddle": "C–H 1.44 Å", "log10_prefactor": 13.8}, {"step": "Rh(CH3C(O)CHC(CH2)O)* → Rh* + CH3C(O)CHC(CH2)O*", "rev-vdW-DF2": [0.36, 1.07, 2.0, 4.0, 5.3], "r²SCAN+rVV10": [0.38, 1.02, 2.5, 4.3, 5.7], "optB88-vdW": [0.37, 1.06, 2.1, 4.0, 5.4], "RPBE": [0.27, 1.01, 2.6, 4.5, 5.8], "bonds_at_the_saddle": "Rh–O 3.00 Å", "log10_prefactor": 13.3}, {"step": "acac* → CH3C(O)CHC(CH2)O* + H*", "rev-vdW-DF2": [-0.22, 0.56, 7.7, 8.5, 9.0], "r²SCAN+rVV10": [-0.31, 0.52, 8.1, 8.8, 9.3], "optB88-vdW": [-0.15, 0.68, 6.4, 7.4, 8.2], "RPBE": [0.04, 0.82, 4.9, 6.2, 7.1], "bonds_at_the_saddle": "C–H 1.45 Å", "log10_prefactor": 13.4}, {"step": "CH3C(O)CHC(CH2)O* → CH2C(O)CHC(CH2)O* + H*", "times": "3", "rev-vdW-DF2": [-0.23, 0.53, 8.3, 9.0, 9.6], "r²SCAN+rVV10": [-0.37, 0.48, 8.8, 9.4, 9.9], "optB88-vdW": [-0.19, 0.59, 7.7, 8.5, 9.2], "RPBE": [0.18, 0.84, 5.0, 6.4, 7.3], "bonds_at_the_saddle": "C–H 1.42 Å", "log10_prefactor": 13.7}, {"step": "CH2C(O)CHC(CH2)O* → CH2C(O)CHC(CH)O* + H*", "times": "3", "rev-vdW-DF2": [-0.08, 0.58, 8.1, 9.0, 9.6], "r²SCAN+rVV10": [-0.18, 0.55, 8.4, 9.3, 9.8], "optB88-vdW": [0.03, 0.69, 6.9, 8.0, 8.8], "RPBE": [0.11, 0.78, 6.0, 7.3, 8.1], "bonds_at_the_saddle": "C–H 1.61 Å", "log10_prefactor": 14.1}, {"step": "CH2C(O)CHC(CH)O* → CH2C(O)CHC(C)O* + H*", "times": "3", "rev-vdW-DF2": [-0.25, 0.59, 8.3, 9.2, 9.8], "r²SCAN+rVV10": [-0.29, 0.62, 8.0, 9.0, 9.6], "optB88-vdW": [-0.18, 0.69, 7.2, 8.3, 9.1], "RPBE": [-0.32, 0.57, 8.6, 9.4, 10.0], "bonds_at_the_saddle": "C–H 1.46 Å", "log10_prefactor": 14.4}, {"step": "CH2C(O)CHC(C)O* → CHC(O)CHC(C)O* + H*", "times": "3", "rev-vdW-DF2": [0.17, 0.86, 5.3, 6.6, 7.6], "r²SCAN+rVV10": [0.09, 0.85, 5.4, 6.7, 7.7], "optB88-vdW": [0.29, 0.99, 4.0, 5.6, 6.7], "RPBE": [0.39, 1.09, 2.9, 4.7, 6.0], "bonds_at_the_saddle": "C–H 1.61 Å", "log10_prefactor": 14.2}, {"step": "CHC(O)CHC(C)O* → CC(O)CHC(C)O* + H*", "times": "3", "rev-vdW-DF2": [-0.59, 0.54, 9.0, 9.8, 10.4], "r²SCAN+rVV10": [-0.66, 0.52, 9.1, 9.9, 10.4], "optB88-vdW": [-0.49, 0.62, 8.1, 9.0, 9.7], "RPBE": [-0.63, 0.51, 9.3, 10.0, 10.6], "bonds_at_the_saddle": "C–H 1.53 Å", "log10_prefactor": 14.5}, {"step": "CC(O)CHC(C)O* → CHC(C)O* + CCO*", "times": "3", "rev-vdW-DF2": [0.15, 1.38, 0.2, 2.7, 4.5], "r²SCAN+rVV10": [0.2, 1.6, -2.2, 0.8, 2.8], "optB88-vdW": [0.11, 1.29, 1.1, 3.5, 5.1], "RPBE": [-0.28, 1.0, 4.3, 6.1, 7.3], "bonds_at_the_saddle": "C–C 1.95 Å", "log10_prefactor": 14.8}, {"step": "CHC(C)O* → CCO* + CH*", "times": "3", "rev-vdW-DF2": [-0.44, 0.91, 4.3, 5.9, 7.1], "r²SCAN+rVV10": [-0.55, 0.96, 3.8, 5.5, 6.7], "optB88-vdW": [-0.31, 1.03, 3.0, 4.9, 6.2], "RPBE": [-0.28, 1.11, 2.2, 4.2, 5.6], "bonds_at_the_saddle": "C–C 1.88 Å", "log10_prefactor": 13.9}, {"step": "CCO* → CO* + C*", "times": "6", "rev-vdW-DF2": [-0.96, 0.45, 8.7, 9.5, 10.1], "r²SCAN+rVV10": [-1.08, 0.47, 8.5, 9.4, 10.0], "optB88-vdW": [-0.93, 0.45, 8.7, 9.5, 10.1], "RPBE": [-1.0, 0.44, 8.8, 9.6, 10.2], "bonds_at_the_saddle": "C–C 1.90 Å", "log10_prefactor": 13.5}, {"step": "CO* → CO(g)", "times": "6", "rev-vdW-DF2": [2.17, 2.17, -6.7, -2.8, -0.1], "r²SCAN+rVV10": [2.37, 2.37, -8.8, -4.5, -1.6], "optB88-vdW": [2.11, 2.11, -6.1, -2.3, 0.3], "RPBE": [1.76, 1.76, -2.3, 0.9, 3.0], "log10_prefactor": 16.3}, {"step": "CH* → C* + H*", "times": "3", "rev-vdW-DF2": [-0.16, 0.72, 6.8, 7.9, 8.7], "r²SCAN+rVV10": [-0.24, 0.72, 6.8, 7.9, 8.7], "optB88-vdW": [-0.09, 0.81, 5.8, 7.1, 8.0], "RPBE": [-0.11, 0.77, 6.2, 7.5, 8.3], "bonds_at_the_saddle": "C–H 1.37 Å", "log10_prefactor": 14.2}, {"step": "2 H* → H2*, with no saddle by assumption", "times": "21/2", "note": "Many starts of H2* fell apart as they relaxed on the learned potential PET-MAD, so the simulation lets it split and rejoin with no saddle, beside any path that has one. DFT didn't test that.", "reaction_energy_eV": {"rev-vdW-DF2": 0.54, "r²SCAN+rVV10": 0.6, "optB88-vdW": 0.52, "RPBE": 0.48}}, {"step": "H2* → H2(g)", "times": "21/2", "rev-vdW-DF2": [0.59, 0.59, 8.3, 9.3, 10.0], "r²SCAN+rVV10": [0.75, 0.75, 6.5, 7.8, 8.7], "optB88-vdW": [0.52, 0.52, 9.0, 9.8, 10.4], "RPBE": [0.38, 0.38, 10.5, 11.1, 11.5], "log10_prefactor": 14.4}, {"step": "Rh* → Rh(s)", "reaction_energy_eV": {"rev-vdW-DF2": -0.4, "r²SCAN+rVV10": -0.39, "optB88-vdW": -0.38, "RPBE": -0.34}}]}, {"dose": "NH3", "sum": "9 NH3(g) + 9 C* → 9 HCN(g) + 9 H2(g)", "steps": [{"step": "NH3(g) → NH3*", "times": "9", "rev-vdW-DF2": [-1.21, 0.0, 5.3, 5.2, 5.2], "r²SCAN+rVV10": [-1.32, 0.0, 5.3, 5.2, 5.2], "optB88-vdW": [-1.2, 0.0, 5.3, 5.2, 5.2], "RPBE": [-0.71, 0.0, 5.3, 5.2, 5.2]}, {"step": "NH3* → NH2* + H*", "times": "9", "rev-vdW-DF2": [-0.35, 0.86, 4.2, 5.6, 6.5], "r²SCAN+rVV10": [-0.43, 0.86, 4.3, 5.6, 6.5], "optB88-vdW": [-0.32, 0.91, 3.7, 5.1, 6.1], "RPBE": [-0.24, 0.97, 3.1, 4.6, 5.7], "bonds_at_the_saddle": "N–H 1.43 Å", "log10_prefactor": 13.1}, {"step": "NH2* → NH* + H*", "times": "9", "rev-vdW-DF2": [0.19, 1.26, 2.0, 4.0, 5.4], "r²SCAN+rVV10": [0.14, 1.29, 1.7, 3.7, 5.2], "optB88-vdW": [0.25, 1.35, 1.1, 3.2, 4.7], "RPBE": [0.34, 1.44, 0.1, 2.4, 4.0], "bonds_at_the_saddle": "N–H 1.55 Å", "log10_prefactor": 15.1}, {"step": "NH* → H* + N*", "times": "9", "rev-vdW-DF2": [-0.13, 1.06, 3.4, 5.1, 6.4], "r²SCAN+rVV10": [-0.22, 1.08, 3.2, 5.0, 6.2], "optB88-vdW": [-0.1, 1.11, 2.9, 4.7, 6.0], "RPBE": [-0.1, 1.09, 3.1, 4.9, 6.2], "bonds_at_the_saddle": "N–H 1.46 Å", "log10_prefactor": 14.5}, {"step": "C* + N* → CN*", "times": "9", "rev-vdW-DF2": [0.06, 1.67, -4.6, -1.5, 0.7], "r²SCAN+rVV10": [0.15, 1.82, -6.3, -2.9, -0.5], "optB88-vdW": [-0.04, 1.57, -3.6, -0.7, 1.4], "RPBE": [0.02, 1.58, -3.7, -0.8, 1.3], "bonds_at_the_saddle": "C–N 2.11 Å", "log10_prefactor": 13.1}, {"step": "CN* + H* → HCN*", "times": "9", "rev-vdW-DF2": [0.35, 0.72, 5.3, 6.7, 7.6], "r²SCAN+rVV10": [0.43, 0.78, 4.8, 6.2, 7.3], "optB88-vdW": [0.33, 0.75, 5.1, 6.5, 7.5], "RPBE": [0.38, 0.72, 5.3, 6.7, 7.6], "bonds_at_the_saddle": "C–H 1.49 Å", "log10_prefactor": 13.1}, {"step": "HCN* → HCN(g)", "times": "9", "rev-vdW-DF2": [2.24, 2.24, -6.2, -2.2, 0.7], "r²SCAN+rVV10": [2.55, 2.55, -9.5, -4.9, -1.6], "optB88-vdW": [2.06, 2.06, -4.3, -0.6, 2.0], "RPBE": [1.31, 1.31, 3.6, 6.0, 7.6], "log10_prefactor": 17.5}, {"step": "2 H* → H2*", "times": "9", "rev-vdW-DF2": [0.54, 0.55, 7.6, 8.7, 9.6], "r²SCAN+rVV10": [0.6, 0.6, 6.9, 8.2, 9.1], "optB88-vdW": [0.52, 0.55, 7.7, 8.9, 9.6], "RPBE": [0.48, 0.5, 8.2, 9.3, 10.0], "bonds_at_the_saddle": "H–H 1.06 Å", "log10_prefactor": 13.5}, {"step": "H2* → H2(g)", "times": "9", "values": "as above"}]}]}, "competing_reactions": {"fastest_steps_of_each_reactant_and_ligand": {"Rh(acac)3*": [{"step": "Rh(acac)3* → Rh(CH3C(O)CHC(CH2)O)(acac)2* + H*", "values": "as above"}, {"step": "Rh(acac)3* → Rh(acac)2* + acac*", "note": "Its top is the highest of several saddles.", "rev-vdW-DF2": [-2.4, 1.03, 2.1, 3.8, 5.0], "r²SCAN+rVV10": [-2.65, 0.88, 3.7, 5.1, 6.2], "optB88-vdW": [-2.17, 1.08, 1.5, 3.4, 4.7], "RPBE": [-1.37, 2.02, -8.5, -5.0, -2.4], "log10_prefactor": 12.8}, {"step": "Rh(acac)3* + H* → Rh(acac)2* + Hacac*", "note": "Its top is the highest of several saddles.", "rev-vdW-DF2": [-2.14, -2.1, 0.5, 2.4], "r²SCAN+rVV10": [-2.31, 1.63, -3.2, -0.4, 1.6], "optB88-vdW": [-1.9, 1.59, -2.8, 0.0, 1.9], "RPBE": [-1.15, 2.12, -8.5, -4.8, -2.1], "log10_prefactor": 13.9}, {"step": "Rh(acac)3* → Rh(acac)3(g)", "rev-vdW-DF2": [2.83, 2.83, -9.1, -3.9, -0.2], "r²SCAN+rVV10": [3.49, 3.49, -16.1, -9.7, -5.2], "optB88-vdW": [2.98, 2.98, -10.8, -5.2, -1.4], "RPBE": [-0.02, 0.0, 13.0, 13.1, 13.1], "log10_prefactor": 21.0}], "NH3*": [{"step": "NH3* + NH* → 2 NH2*", "rev-vdW-DF2": [-0.54, 0.74, 5.1, 6.3, 7.0], "r²SCAN+rVV10": [-0.57, 0.77, 4.8, 6.0, 6.8], "optB88-vdW": [-0.56, 0.71, 5.4, 6.5, 7.2], "RPBE": [-0.59, 0.77, 4.7, 5.9, 6.8], "bonds_at_the_saddle": "N–H 1.25 Å, H–N 1.36 Å", "log10_prefactor": 12.7}, {"step": "NH3* + O* → NH2* + OH*", "rev-vdW-DF2": [-0.46, 0.75, 4.7, 6.0, 6.9], "r²SCAN+rVV10": [-0.56, 0.7, 5.2, 6.4, 7.2], "optB88-vdW": [-0.45, 0.73, 4.9, 6.1, 7.0], "RPBE": [-0.38, 0.86, 3.6, 5.0, 6.1], "bonds_at_the_saddle": "N–H 2.42 Å, H–O 0.99 Å", "log10_prefactor": 12.6}, {"step": "NH3* → NH2* + H*", "values": "as above"}, {"step": "NH3* → NH3(g)", "rev-vdW-DF2": [1.21, 1.21, 2.9, 4.9, 6.3], "r²SCAN+rVV10": [1.32, 1.32, 1.7, 3.9, 5.5], "optB88-vdW": [1.2, 1.2, 3.0, 5.0, 6.4], "RPBE": [0.71, 0.71, 8.3, 9.3, 10.1], "log10_prefactor": 15.6}], "acac*": [{"step": "acac* → CH3C(O)CHC(CH2)O* + H*", "values": "as above"}, {"step": "acac* + NH3* → Hacac* + NH2*", "rev-vdW-DF2": [-0.1, 0.98, 2.5, 4.0, 5.1], "r²SCAN+rVV10": [-0.09, 0.99, 2.3, 3.8, 4.9], "optB88-vdW": [-0.04, 1.01, 2.1, 3.7, 4.8], "RPBE": [-0.02, 1.06, 1.5, 3.2, 4.4], "bonds_at_the_saddle": "N–H 1.46 Å, O–H 1.13 Å", "log10_prefactor": 12.6}]}, "the_precursor_alone": {"about": "One dose and purge of the precursor on the clean face at 400 °C, in rev-vdW-DF2's simulation.", "gases_given_off_less_taken_up_per_nm2": {"H2(g)": 9.9, "CO(g)": 5.7, "Rh(acac)3(g)": -0.94}, "left_on_each_nm2": {"C*": 4.1, "C2*": 2.2}, "one_of_its_routes": "Rh(acac)3(g) → Rh(s) + 6 CO(g) + 21/2 H2(g) + 9 C*", "steps": [{"step": "Rh(acac)3(g) → Rh(acac)3*", "values": "as above"}, {"step": "Rh(acac)3* → Rh(CH3C(O)CHC(CH2)O)(acac)2* + H*", "values": "as above"}, {"step": "Rh(CH3C(O)CHC(CH2)O)(acac)2* → Rh(acac)2* + CH3C(O)CHC(CH2)O*", "values": "as above"}, {"step": "Rh(acac)2* → Rh(acac)* + acac*", "values": "as above"}, {"step": "Rh(acac)* → Rh(CH3C(O)CHC(CH2)O)* + H*", "values": "as above"}, {"step": "Rh(CH3C(O)CHC(CH2)O)* → Rh* + CH3C(O)CHC(CH2)O*", "values": "as above"}, {"step": "acac* → CH3C(O)CHC(CH2)O* + H*", "values": "as above"}, {"step": "CH3C(O)CHC(CH2)O* → CH2C(O)CHC(CH2)O* + H*", "times": "3", "values": "as above"}, {"step": "CH2C(O)CHC(CH2)O* → CH2C(O)CHC(CH)O* + H*", "times": "3", "values": "as above"}, {"step": "CH2C(O)CHC(CH)O* → CH2C(O)CHC(C)O* + H*", "times": "3", "values": "as above"}, {"step": "CH2C(O)CHC(C)O* → CHC(O)CHC(C)O* + H*", "times": "3", "values": "as above"}, {"step": "CHC(O)CHC(C)O* → CC(O)CHC(C)O* + H*", "times": "3", "values": "as above"}, {"step": "CC(O)CHC(C)O* → CHC(C)O* + CCO*", "times": "3", "values": "as above"}, {"step": "CHC(C)O* → CCO* + CH*", "times": "3", "values": "as above"}, {"step": "CCO* → CO* + C*", "times": "6", "values": "as above"}, {"step": "CO* → CO(g)", "times": "6", "values": "as above"}, {"step": "CH* → C* + H*", "times": "3", "values": "as above"}, {"step": "2 H* → H2*, with no saddle by assumption", "times": "21/2", "values": "as above"}, {"step": "H2* → H2(g)", "times": "21/2", "values": "as above"}, {"step": "Rh* → Rh(s)", "values": "as above"}]}, "by_thermodynamics": {"about": "Each reactant's most favourable overall reaction by itself or with the film, whatever its rate, among the calculated solids and this network's gases, by rev-vdW-DF2's free energy at 300 °C.", "Rh(acac)3": {"reaction": "Rh(acac)3(g) → Rh(s) + 27/4 C(s) + 3 CO2(g) + 21/4 CH4(g)", "electronic energy, and free energy at 200, 300 and 400 °C with each gas at 1 bar, in eV": {"rev-vdW-DF2": [-4.12, -9.22, -10.18, -11.11], "r²SCAN+rVV10": [-3.84, -8.94, -9.89, -10.83], "optB88-vdW": [-4.01, -9.11, -10.07, -11.0], "RPBE": [-4.95, -10.05, -11.01, -11.94]}, "agreement": "The functionals agree on the sign at 300 °C, where they differ by up to 1.12 eV, or 11% of its mean size."}, "NH3": {"reaction": "NH3(g) → 3/2 H2(g) + 1/2 N2(g)", "electronic energy, and free energy at 200, 300 and 400 °C with each gas at 1 bar, in eV": {"rev-vdW-DF2": [0.84, -0.01, -0.12, -0.24], "r²SCAN+rVV10": [0.99, 0.14, 0.03, -0.09], "optB88-vdW": [0.77, -0.08, -0.19, -0.31], "RPBE": [0.8, -0.05, -0.16, -0.28]}, "agreement": "The functionals disagree on the sign at 300 °C, where they differ by up to 0.22 eV, or 176% of its mean size."}}, "decomposition_in_the_gas": {"method": "Single points in Gaussian bases in our DFT code, on PBE0-D3(BJ) structures, for the single steps that a search with the learned potential OrbMol-v2 found likeliest. Saddles have transition-state theory's rates, and bonds that break without one a ceiling, from rejoining at every collision. The rates are for 10 Pa of the vapour in 100 Pa of N2, and are forward ones alone, so less is lost where the products rejoin. Surfaces, chains and routes of several steps aren't counted, and can be far faster. Against 5 measured rates of silanes' and aluminium alkyls' eliminations at high pressure, the rates were off by a mean factor of 18.1 in ωB97M-V, 19.8 in PBE0-D3(BJ) and 86.0 in r²SCAN-D4. As free-energy barriers, in ωB97M-V, 8 differences between them of over 0.2 eV (0.68 on average) were 29% off, and 100% had the right sign. So ωB97M-V missed our pass mark (tenfold, with differences under 50% off and 85% right in sign). No transition metal's rate was checked, nor the slowing at low pressure. These rates aren't in the simulation.", "Rh(acac)3": {"fastest_at_400_°C": "Rh(acac)3 → Rh(acac)2 + acac", "log10 of a ceiling on the calculated channels' forward rate per second at 200, 300 and 400 °C": {"ωB97M-V": [-8.3, -3.0, 0.8], "PBE0-D3(BJ)": [-8.3, -2.9, 0.8], "r²SCAN-D4": [-11.1, -5.8, -1.7], "ωB97M(2)": [-11.8, -5.9, -1.7]}}, "NH3": {"fastest_at_400_°C": "NH3 → NH2 + H", "log10 of a ceiling on the calculated channels' forward rate per second at 200, 300 and 400 °C": {"ωB97M-V": [-38.2, -29.6, -23.6], "PBE0-D3(BJ)": [-36.8, -28.6, -22.7], "r²SCAN-D4": [-36.3, -28.1, -22.3], "ωB97M(2)": [-38.4, -29.8, -23.8], "CCSD(T)": [-37.9, -29.4, -23.5]}}}}, "simulated_growth": {"about": "Simulated every 25 °C. Growth is the metal's atoms a nm² in the last cycle, and counts from 0.15. It's unlimited, as in chemical vapour deposition, if it's over 30 or if a dose of the precursor by itself still deposits over a quarter as much after 200 to 1,900 s of it, on the shared steps, which lack any traps or routes that this cycle's add. That deposit may then still be changing, by tenfold or more. What one reactant deposits otherwise is named at about that share, and etching is a net loss of the metal. Such rates assume an endless supply of gas. Self-limited growth needn't be saturated, since the cycle may clear the residues that stop a reactant by itself. A window is where growth is self-limited, the metal's share of the deposit is within 9 at.% of the film's, the precursor doesn't go on depositing with its residues, and no foreign solid is named. One is named only if it's favoured at the end of every dose (in unlimited growth, of the precursor's), among the elements and the incomplete set of compounds, nearly all binary, that were calculated. The face also has to hold over one atom a nm² of each of its foreign elements, even if only in whole ligands, so a solid may be favoured within a window too. Of several, the one that gains most for each of its atoms is named, though another may be more stable. Wherever growth passed those tests as self-limited, up to five cycles were also run with the precursor's dose 100 times as long, and likewise with that of any co-reactant with Al or Zn. The precursor's part of a deposit is its metal, and that co-reactant's is all the rest. Unless that part was then under 4.5 atoms a nm², or under 7.5 times the usual growth, whole runs followed with the dose 10 and 100 times as long, and one that swings gives its mean. A rise from one length to the next is steep if each usual dose's length adds over 0.15 atoms a nm², and over a quarter of the usual growth. Growth doesn't count as self-limited where that part passes 45 atoms a nm² (80 for the precursor on a metal, with a co-reactant of Si or B, or with one of Al or Zn where the precursor alone deposits under 0.15) with or after a steep rise, even if it then levels off. Where the hundredfold dose gave under 45, but over 13.5 and over 22.5 times the usual growth, a dose 1,000 times as long was run too, which counts only if its own rise is steep. All those runs start from the clean face, which a longer dose can poison sooner, so a rise can be missed. The amounts are given up to 400 °C, and not for the further runs. All four functionals put every checked deposition from a halide, a carbonyl or RuO4 too far uphill, by about half of its enthalpy's mean size, so a lack of growth, or etching, may be false even where they agree.", "doubt": "In the model all sites are alike, and each fragment and top has the best place that was found, so on this face every site can act as the step's edge, and the terraces have no paths of their own. The precursor's carbon has no sink in the model's main runs, so any that stays shuts the face, and limits the growth by assumption. A lack of deposition by the precursor alone, or a window's upper end, is therefore no sign that it's stable. In the other limit, if its carbon can also become graphite with no barrier, which may be too easy, the precursor alone first goes on depositing at 200 °C in rev-vdW-DF2. Only bare C atoms and chains become graphite, so any other fragments can jam the face, and delay that by over 100 K. Near or below the simulated amounts of C*, DFT's layers rebuild the face or react, so their saturation is unsure, and a real face may go on reacting.", "rev-vdW-DF2": {"outcomes": {"50 to 275 °C": "no growth of Rh, with solid C favoured", "300 to 325 °C": "self-limited growth, with solid C favoured", "350 to 650 °C": "self-limited growth"}, "°C": [100, 150, 200, 250, 300, 350, 400], "Rh in a cycle": [0, 0, 0, 0.016, 0.4, 0.64, 0.62], "Rh from the precursor alone, with no sink for its carbon": [0, 0, 0, 0, 0, 0, 0], "Rh from the precursor alone, if its residues can form solids, and its carbon graphite, with no barrier": [0, 0.0054, 0.21, 2.3, 20, 140, 690], "C left in broken ligands by its first dose": [12, 12, 9.3, 9.0, 9.2, 8.9, 8.5], "at_275_°C_where_the_cycles_give_no_growth": {"left_on_each_nm2": {"C2*": 2.8, "N*": 1.4, "C*": 0.56, "CN*": 0.32}, "most_limiting_step": "C* + N* → CN*, in the dose and purge of NH3. Its barrier on the bare face is 1.67 eV. Made ten times faster both ways, it raises the growth a few cycles later from 0.14 to 0.34, the most of 33 tried that pile up no residue. Over the last 20 of 200 more cycles the mean growth is 0.34 with that haste, and 0.14 without."}}, "r²SCAN+rVV10": {"outcomes": {"50 to 300 °C": "no growth of Rh, with solid C favoured", "325 to 350 °C": "self-limited growth, with solid C favoured", "375 to 650 °C": "self-limited growth"}, "°C": [100, 150, 200, 250, 300, 350, 400], "Rh in a cycle": [0, 0, 0, 0, 0.044, 0.67, 0.77], "Rh from the precursor alone, with no sink for its carbon": [0, 0, 0, 0, 0, 0, 0], "Rh from the precursor alone, if its residues can form solids, and its carbon graphite, with no barrier": [0, 0, 0.02, 0.38, 6.3, 69, 460], "C left in broken ligands by its first dose": [13, 13, 11, 9.3, 9.4, 9.5, 9.5], "at_300_°C_where_the_cycles_give_no_growth": {"left_on_each_nm2": {"C2*": 3.0, "C*": 2.0, "N*": 1.6, "CHC*": 0.072}, "most_limiting_step": "C* + N* → CN*, in the dose and purge of NH3. Its barrier on the bare face is 1.82 eV. Made ten times faster both ways, it raises the growth a few cycles later from 0.044 to 0.3, the most of 37 tried that pile up no residue. Over the last 20 of 200 more cycles the mean growth is 0.31 with that haste, and 0.044 without."}}, "optB88-vdW": {"outcomes": {"50 to 250 °C": "no growth of Rh, with solid C favoured", "275 to 325 °C": "self-limited growth, with solid C favoured", "350 to 650 °C": "self-limited growth"}, "°C": [100, 150, 200, 250, 300, 350, 400], "Rh in a cycle": [0, 0, 0, 0.051, 0.55, 0.72, 0.6], "Rh from the precursor alone, with no sink for its carbon": [0, 0, 0, 0, 0, 0, 0], "Rh from the precursor alone, if its residues can form solids, and its carbon graphite, with no barrier": [0, 0.016, 0.3, 3.2, 31, 210, 1100], "C left in broken ligands by its first dose": [13, 12, 9.1, 9.0, 9.1, 8.8, 8.3], "at_250_°C_where_the_cycles_give_no_growth": {"left_on_each_nm2": {"C2*": 3.0, "N*": 1.7, "C*": 0.53, "CHC*": 0.33}, "most_limiting_step": "C* + N* → CN*, in the dose and purge of NH3. Its barrier on the bare face is 1.57 eV. Made ten times faster both ways, it raises the growth a few cycles later from 0.051 to 0.23, the most of 34 tried that pile up no residue. Over the last 20 of 200 more cycles the mean growth is 0.25 with that haste, and 0.051 without."}}, "RPBE": {"outcomes": {"50 to 650 °C": "no growth of Rh"}, "°C": [100, 150, 200, 250, 300, 350, 400], "Rh in a cycle": [0, 0, 0, 0, 0, 0, 0], "Rh from the precursor alone, with no sink for its carbon": [0, 0, 0, 0, 0, 0, 0], "Rh from the precursor alone, if its residues can form solids, and its carbon graphite, with no barrier": [0, 0, 0, 0, 0, 0, 0], "C left in broken ligands by its first dose": [0, 0, 0, 0, 0, 0, 0], "at_400_°C_where_the_cycles_give_no_growth": {"left_on_each_nm2": {"N*": 0.23, "Rh*": 0.079}}}, "rev-vdW-DF2, if every adsorbate crowds every other": {"50 to 300 °C": "no growth of Rh, with solid C favoured", "325 to 350 °C": "self-limited growth, with solid C favoured", "375 to 650 °C": "self-limited growth"}}, "one_simulated_cycle": {"about": "Cycle 3 of rev-vdW-DF2's simulation at 375 °C, on each nm². Only the largest amounts are given.", "doses": [{"dose": "Rh(acac)3", "gases_given_off_less_taken_up": {"H2(g)": 6.6, "CO(g)": 3.8, "Rh(acac)3(g)": -0.63, "N2(g)": 0.33, "HCN(g)": 0.024}, "left_after_its_purge": {"C*": 4.1, "C2*": 2.2, "N*": 0.21}}, {"dose": "NH3", "gases_given_off_less_taken_up": {"H2(g)": 250000, "NH3(g)": -160000, "N2(g)": 82000, "HCN(g)": 5.6}, "left_after_its_purge": {"C*": 2.4, "N*": 0.56, "CN*": 0.33, "C2*": 0.052}}]}, "simulated_window_up_to_400_°C": {"rev-vdW-DF2": "350 to 400 °C", "r²SCAN+rVV10": "375 to 400 °C", "optB88-vdW": "350 to 400 °C", "RPBE": "none", "agreement": "The functionals disagree on whether there is one.", "rev-vdW-DF2, if every adsorbate crowds every other": "375 to 400 °C", "what the precursor's own deposition leaves of each window if its carbon can also become graphite with no barrier": {"rev-vdW-DF2": "none", "r²SCAN+rVV10": "none", "optB88-vdW": "none"}, "caveat": "Within rev-vdW-DF2's window, a long dose of the precursor by itself favours solid C. It might go on decomposing on that solid, which the model can't show, so a real window may end far lower.", "solids_within_a_cycle": "At 375 °C rev-vdW-DF2 favours solid C after Rh(acac)3, by 0.66 eV an atom. The model keeps such atoms on top, for another dose to remove, so a real film may be less pure, or that solid.", "self-limited growth, without the window's other conditions": {"rev-vdW-DF2": "300 to 400 °C", "r²SCAN+rVV10": "325 to 400 °C", "optB88-vdW": "275 to 400 °C", "RPBE": "none"}}}